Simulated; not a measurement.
{"series": "Co adatoms on faces of Au", "what_changes": "the face", "about": "These values are gathered from the members' own records, and the series may have further members that aren't given here. A pair of members is compared in the methods that have both. The methods disagree on it if two put it in opposite orders, each by more than any stated margin, and it's otherwise too close to tell if one is within that margin. Signs are counted likewise. A percentage is null where the mean size is within the margin. Agreement between methods doesn't show that they're right.", "quantities": [{"quantity": "barrier for hopping, in the easiest direction, in eV", "methods_and_checks": ["Plane-wave PAW in the DFT code. Sites and paths were searched on a learned potential that was corrected to each member's first method, and were converged in every semilocal one, while any hybrid's values are single points. A barrier for hopping is the highest saddle on the lowest route that was found from the adatom's lowest site to a copy of it, less that site's energy. On flat faces, mostly of metals, r²SCAN+rVV10's barriers have a median error of 26% against 87 measurements, which misses our mark of 20%."], "members": [{"member": "Au(100)", "r²SCAN+rVV10": 0.974, "PBEsol": 1.135, "RPBE": 0.899}, {"member": "Au(111)", "r²SCAN+rVV10": 0.101, "PBEsol": 0.115, "RPBE": 0.081}], "agreement": {"margin": 0.02, "all methods": {"on_each_member's_sign": {"agree": 2, "disagree": 0}, "on_each_pair's_order": {"agree": 1, "disagree": 0}}, "PBEsol against r²SCAN+rVV10": {"on_each_member's_sign": {"agree": 2, "disagree": 0}, "on_each_pair's_order": {"agree": 1, "disagree": 0}, "mean_difference": 0.0875, "mean_absolute_difference_as_percent_of_the_mean_size": 16.3, "mean_absolute_difference_in_changes_between_members_as_percent_of_their_mean_size": 16.8}, "RPBE against r²SCAN+rVV10": {"on_each_member's_sign": {"agree": 2, "disagree": 0}, "on_each_pair's_order": {"agree": 1, "disagree": 0}, "mean_difference": -0.0475, "mean_absolute_difference_as_percent_of_the_mean_size": 8.8, "mean_absolute_difference_in_changes_between_members_as_percent_of_their_mean_size": 6.3}}}, {"quantity": "adsorption energy, in eV", "methods_and_checks": ["Plane-wave PAW in the DFT code. Sites and paths were searched on a learned potential that was corrected to each member's first method, and were converged in every semilocal one, while any hybrid's values are single points. An adsorption energy is from the clean slab and the free atom, and is negative where the atom binds. Against 26 measured adsorption energies of metal atoms, nearly all on metals, r²SCAN+rVV10's median error is 26% (0.53 eV; always guessing the measured median gives 15%), and it binds too strongly in 21. That misses our mark of 10%."], "members": [{"member": "Au(100)", "r²SCAN+rVV10": -3.75, "PBEsol": -4.021, "RPBE": -2.918}, {"member": "Au(111)", "r²SCAN+rVV10": -3.104, "PBEsol": -3.312, "RPBE": -2.337}], "agreement": {"margin": 0.02, "all methods": {"on_each_member's_sign": {"agree": 2, "disagree": 0}, "on_each_pair's_order": {"agree": 1, "disagree": 0}}, "PBEsol against r²SCAN+rVV10": {"on_each_member's_sign": {"agree": 2, "disagree": 0}, "on_each_pair's_order": {"agree": 1, "disagree": 0}, "mean_difference": -0.239, "mean_absolute_difference_as_percent_of_the_mean_size": 7.0, "mean_absolute_difference_in_changes_between_members_as_percent_of_their_mean_size": 9.8}, "RPBE against r²SCAN+rVV10": {"on_each_member's_sign": {"agree": 2, "disagree": 0}, "on_each_pair's_order": {"agree": 1, "disagree": 0}, "mean_difference": 0.799, "mean_absolute_difference_as_percent_of_the_mean_size": 23.3, "mean_absolute_difference_in_changes_between_members_as_percent_of_their_mean_size": 10.1}}}]}